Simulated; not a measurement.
{"formula": "Pb3Ti2O7", "space_group": "I4/mmm", "property": "elastic stiffness", "method": {"name": "r²SCAN, from the stresses under small strains with the atoms relaxed, at 0 K", "program": "dft", "known_error": "In our tests of r²SCAN on semiconductors and insulators without moments, the bulk modulus was typically 6% from the measured one (167 crystals), and the shear modulus 4%, mostly too high (57)."}, "notes": ["The values leave out spin–orbit coupling.", "The remaining notes are on the crystal's structure and ground state.", "The gap in r²SCAN is typically 20 to 30% too narrow, by our tests."], "caution": "Some of these results are doubtful; see the notes after them.", "structure": {"cell": {"a": 3.923, "c": 20.747}, "sites": [["Pb", "2a", 0, 0, 0], ["Pb", "4e", 0, 0, 0.1857], ["Ti", "4e", 0, 0, 0.4034], ["O", "2b", 0, 0, 0.5], ["O", "4e", 0, 0, 0.3096], ["O", "8g", 0, 0.5, 0.0958]], "relaxed_in": "r²SCAN", "starting_structure": "a calculated one from the Alexandria database"}, "values": {"bulk_modulus_GPa": null, "shear_modulus_GPa": null, "young_modulus_GPa": null, "poisson_ratio": null, "elastically_stable": null, "elastic_constants_GPa": null, "density_g_per_cm3": 8.63}, "ground_state": {"method": "r²SCAN", "program": "dft", "energy_above_hull_meV_per_atom": 67, "magnetic_order": "none"}, "notes_on_the_results": {"notes": ["A strain of about 1% moves atoms by up to 0.30 Å, and that cell ends about 8 meV per atom below the relaxed crystal. So the crystal is unstable, or only a small barrier keeps it from a lower structure, and there are no reliable elastic constants. Atoms of the site O2, counting that element's sites in the structure's order, move furthest, one of them roughly along a, under the strain ε₂ = −1%, ε₅ = +1.5% (x along a and y in the plane of a and b).", "A linear fit to the stresses all the same gives, in GPa, C₁₁ = 245, C₁₂ = 93.3, C₁₃ = 93.6, C₃₃ = 213, C₄₄ = −210, C₆₆ = 87.7 (atoms relaxed under strains of about 1%, x along a and y in the plane of a and b). By those the crystal would be mechanically unstable. These numbers may be far off, and don't count as results.", "That fit includes the lower structure's stress, so its numbers aren't this crystal's."]}, "run_times": {"this_property": ["r²SCAN relaxation in a fixed cell for the elastic constants (12 atoms, 128 k-points, 9 steps): 52 s on 16 vCPUs (Intel Xeon).", "r²SCAN relaxation in a fixed cell for the elastic constants, 3 runs (12 atoms, 128 k-points): from 21 s (6 steps) to 46 s (8 steps) on 4 vCPUs (Intel Xeon), summing to 98 s.", "Together these used 20 vCPU-minutes."]}}